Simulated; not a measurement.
{"formula": "RhNpRuO6", "space_group": "P-31c", "property": "band gap", "method": {"name": "HSE06, without phonons or spin–orbit coupling", "program": "dft", "known_error": "We have no test on such magnets, and in our tests on four magnetic dioxides of actinides HSE06 missed the measured gap by 0.3 eV on average."}, "notes": ["Whether the gap is direct is judged in the zone of the magnetic cell, which is twice as large as the crystal's primitive cell and folds its bands.", "Spin–orbit coupling, which is left out, splits a partly filled f shell, and may change this gap markedly.", "The remaining notes are on the crystal's structure and ground state.", "A partly filled 5f shell has several states in r²SCAN, and a calculation can end in one that is up to 0.1 eV per atom above the lowest, with another gap and another ranking of the magnetic orders.", "The ground state's moments on neptunium are the spins alone, without the orbital moments that spin–orbit coupling brings. The real moments on neptunium, and their order, may be quite different, or they may vanish.", "r²SCAN puts the filled 5f levels of neptunium too high and the empty ones too low, so the real gap may be much wider than r²SCAN's, as it was by 1.5 to 2 eV in our tests of three dioxides.", "The magnetic orders were compared without spin–orbit coupling, which is strong on Ru, and can change which is lowest.", "r²SCAN can choose the wrong magnetic order, or give one to a crystal that really has none."], "caution": "Some of these results are doubtful; see the notes after them.", "values": {"band_gap_eV": 1.5, "gap_type": "indirect", "least_direct_gap_eV": 1.53, "band_gap_with_spin_orbit_eV": null}, "structure": {"cell": {"a": 5.131, "c": 9.005}, "sites": [["Rh", "2c", "1/3", "2/3", 0.25], ["Np", "2d", "2/3", "1/3", 0.25], ["Ru", "2b", 0, 0, 0], ["O", "12i", 0.0081, 0.3309, 0.1242]], "relaxed_in": "r²SCAN", "starting_structure": "a calculated one from the Alexandria database"}, "ground_state": {"method": "r²SCAN", "program": "dft", "energy_above_hull_meV_per_atom": 80, "band_gap_eV": 0.36, "band_gap_with_spin_orbit_eV": 0.36, "magnetic_order": "antiferromagnetic"}, "notes_on_the_results": {"notes": ["HSE06 can hold up moments and open a false gap in a compound of a 4d or 5d metal that is really a metal, as many ruthenates and molybdates are.", "HSE06 with spin–orbit coupling isn't set up here for magnets. The change that the coupling makes in r²SCAN would leave a gap of 1.50 eV, but what it does to this partly filled shell there needn't hold in HSE06.", "The remaining notes are on the crystal's structure and ground state.", "The ground state's band edges weren't searched for again with spin–orbit coupling, so its gap with that may be too wide."]}, "run_times": {"this_property": ["HSE06 single point with band energies, 2 runs (36 atoms, 16 k-points, bands at 5 k-points, spin-polarised): 16 to 39 min each on 16 vCPUs (Intel Xeon).", "PBEsol+U single point, with its SCF unconverged (36 atoms, 12 k-points, spin-polarised): 2.6 min on 4 vCPUs (Intel Xeon).", "PBEsol+U single point, 2 runs (36 atoms, 12 k-points, spin-polarised): 28 to 67 s each on 4 vCPUs (Intel Xeon).", "PBEsol+U search for the lowest filling of the orbitals (36 atoms, 12 k-points, spin-polarised, light settings): 13 min on 4 vCPUs (Intel Xeon).", "Together these used 16 vCPU-hours."]}}